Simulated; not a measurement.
{"formula": "HgCdS2", "space_group": "P-4m2", "property": "Raman spectrum", "method": {"name": "harmonic modes at Γ, from force constants by displacements in r²SCAN+rVV10, and Born charges and Raman tensors by perturbation theory in r²SCAN, with Placzek's formula for a powder's areas at 532 nm and 300 K, off resonance", "program": "The DFT code, with our own scripts for the modes, their symmetries and their areas", "known_error": "In our tests on 40 insulators, half of 110 measured Raman lines were met within 1.4%, and nine in ten within 7%."}, "notes": ["Strongest means of largest area. Widths aren't calculated, and a narrow line may stand taller.", "Only a few kinds of bond are examined in naming a mode's motion, so it may also stretch others.", "Polar modes are given at their transverse frequencies, with only the Raman area that is scattered within about 15 cm⁻¹ of those. Their longitudinal and oblique waves scatter at other frequencies, and are left out of the lines, the total and the shares.", "Stability away from Γ wasn't calculated.", "The values leave out spin–orbit coupling.", "The remaining notes are on the crystal's structure and ground state.", "Without spin–orbit coupling, a narrow gap in r²SCAN+rVV10 of a compound of Sb, Te, Hg or Tl can be too wide as well as too narrow."], "caution": "Some of these results are doubtful; see the notes after them.", "values": {"lines_allowed_by_symmetry": 6, "strongest_line_cm-1": null, "strongest_line_percent_of_area": null, "strongest_line_efficiency_1e-9_per_cm_per_sr": null, "total_efficiency_1e-9_per_cm_per_sr": null, "lines": [{"frequency_cm-1": 28, "symmetry": "E", "area_percent_of_strongest": null, "kinetic_energy_and_motion": "Cd 50%, Hg 39%"}, {"frequency_cm-1": 119, "symmetry": "B2", "area_percent_of_strongest": null, "kinetic_energy_and_motion": "Cd 48%, Hg 45%"}, {"frequency_cm-1": 201, "symmetry": "E", "area_percent_of_strongest": null, "kinetic_energy_and_motion": "S 84%; stretches Hg–S"}, {"frequency_cm-1": 207, "symmetry": "B2", "area_percent_of_strongest": null, "kinetic_energy_and_motion": "S 76%, Cd 23%; stretches Cd–S and Hg–S"}, {"frequency_cm-1": 273, "symmetry": "E", "area_percent_of_strongest": null, "kinetic_energy_and_motion": "S 88%; stretches Cd–S"}, {"frequency_cm-1": 284, "symmetry": "A1", "area_percent_of_strongest": null, "kinetic_energy_and_motion": "S 100%; stretches Hg–S and Cd–S"}], "optical_modes_by_where_symmetry_allows_them": {"Raman": "A1", "Raman and infrared": "2B2 + 3E"}, "mean_electronic_permittivity": 7.36}, "structure": {"cell": {"a": 4.16, "c": 5.85}, "sites": [["Hg", "1a", 0, 0, 0], ["Cd", "1c", 0.5, 0.5, 0.5], ["S", "2g", 0, 0.5, 0.2533]], "relaxed_in": "r²SCAN+rVV10", "starting_structure": "a calculated one from the Open Quantum Materials Database"}, "ground_state": {"method": "r²SCAN+rVV10", "program": "dft", "energy_above_hull_meV_per_atom": 26, "magnetic_order": "none"}, "notes_on_the_results": {"notes": ["In r²SCAN+rVV10 the least direct gap is only 0.60 eV, under our limit of 0.7 eV, below which a response of third order depends strongly on the gap, and may not be converged. So the lines' areas are unsettled, and nothing that rests on them counts as a value.", "Its lines under 50 cm⁻¹ aren't counted among the strongest, in the shares or in the efficiencies. They lie close to the laser's own line, and their areas go nearly as the inverse square of an unsure frequency. As calculated, and in percent of the strongest line above 50 cm⁻¹, the area is 426 at 28 cm⁻¹.", "By the unsettled areas, the line of largest area above 50 cm⁻¹, at 201 cm⁻¹ and of symmetry E, has an efficiency of 960 × 10⁻⁹ per cm and steradian, and 44% of the area of all the transverse lines above 50 cm⁻¹. Together, they have 2192 × 10⁻⁹ per cm and steradian.", "With a least direct gap of only 0.60 eV in r²SCAN+rVV10, the Raman strengths are rough, and in our test a gap of 1.2 eV gave ZnO the wrong strongest line. They grow fast as a gap narrows, so any error in the gap shows in them, and a laser of 2.33 eV that is near the real gap, or above it, gives other strengths, by resonance."]}, "run_times": {"this_property": ["r²SCAN+rVV10 finite-difference Γ-point phonons with their ground state (4 atoms, 392 k-points): 38 s on 16 vCPUs (AMD EPYC).", "r²SCAN DFPT permittivity and Born charges with their ground state (4 atoms, 392 k-points, further k-points of its own for the field's response): 48 s on 4 vCPUs (AMD EPYC).", "r²SCAN DFPT Raman tensors and χ⁽²⁾ with their ground state (4 atoms, 144 k-points, 1,296-point k-mesh for the density and further k-points of its own for the field's response): 75 s on 16 vCPUs (AMD EPYC).", "Together these used 33 vCPU-minutes."]}}